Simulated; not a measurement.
{"formula": "V6Rh5Ir", "space_group": "C2/m", "property": "electric field gradients and quadrupole couplings", "method": {"name": "r²SCAN", "program": "dft", "known_error": "These runs use the DFT code's usual PAW data, as the ground state did."}, "notes": ["The gradients are for atoms at rest. Vzz is the tensor's principal value of largest size. A coupling is the size of eQVzz/h, for the isotope's tabulated quadrupole moment Q (Stone, IAEA, INDC(NDS)-0833, 2021). A site's number counts its element's sites in the structure's order.", "Spin–orbit coupling is left out, which can move the gradients at and beside Ir. In our tests it moved some heavy elements' by next to nothing, and Bi's in Bi₂Se₃ by over half.", "The gradients are those of the magnetic state, whose order, uneven filling of the orbitals or slight distortion can give a site a gradient or an asymmetry that the structure's symmetry forbids. Where it makes a site's atoms differ, the largest is given. An NQR line leaves out the hyperfine field of that order, which would split it.", "The remaining notes are on the crystal's structure and ground state.", "r²SCAN can give a metal moments that are too large, or that the real one lacks, and can choose the wrong order."], "caution": "Some of these results are doubtful; see the notes after them.", "values": {"sites": {"V1": {"Vzz_1e21_V_per_m2": 1.19, "asymmetry": 0.81, "isotope": "51V", "quadrupole_coupling_size_MHz": 1.49, "highest_NQR_line_MHz": 0.297}, "V2": {"Vzz_1e21_V_per_m2": -1.39, "asymmetry": 0.56, "isotope": "51V", "quadrupole_coupling_size_MHz": 1.75, "highest_NQR_line_MHz": 0.363}, "V3": {"Vzz_1e21_V_per_m2": -0.92, "asymmetry": 0.29, "isotope": "51V", "quadrupole_coupling_size_MHz": 1.15, "highest_NQR_line_MHz": 0.245}, "Rh1": {"Vzz_1e21_V_per_m2": 5.48, "asymmetry": 0.61}, "Rh2": {"Vzz_1e21_V_per_m2": 3.32, "asymmetry": 0.03}, "Rh3": {"Vzz_1e21_V_per_m2": 3.22, "asymmetry": 0.09}, "Ir": {"Vzz_1e21_V_per_m2": 6.34, "asymmetry": 0.94, "Vzz_axis": "towards a neighbouring V", "isotope": "191Ir", "quadrupole_coupling_size_MHz": 125, "highest_NQR_line_MHz": 71.3}}}, "structure": {"cell": {"a": 13.508, "b": 3.979, "c": 7.103, "beta": 121.43}, "sites": [["V", "4i", 0.1505, 0, 0.9013], ["V", "4i", 0.1792, 0, 0.4304], ["V", "4i", 0.4726, 0, 0.7218], ["Rh", "2a", 0, 0, 0], ["Rh", "4i", 0.3329, 0, 0.3015], ["Rh", "4i", 0.3338, 0, 0.8654], ["Ir", "2c", 0, 0, 0.5]], "relaxed_in": "r²SCAN", "starting_structure": "a calculated one from the Alexandria database"}, "ground_state": {"method": "r²SCAN", "program": "dft", "energy_above_hull_meV_per_atom": 26, "magnetic_order": "ferrimagnetic", "kind_of_order_is_decided_in_this_method": false}, "notes_on_the_results": {"notes": ["By Löwdin's projections in the DFT code, Ir's d orbitals hold 7.94 electrons, and dxy + dx²−y² − (dxz + dyz)/2 − dz² is +0.08, with z along the axis of Vzz. These counts move charge from anions to cations, so they compare only between sites with like neighbours, and to about 0.03 electron. A positive imbalance makes Vzz more positive, but uneven p orbitals, which aren't counted, often outweigh it.", "The gradient at Ir is less sure than the known error says.", "At V1, V2, V3, Rh1, Rh2 and Rh3, a coarser mesh of k-points may change the gradient by up to a quarter, or by 0.04 × 10²¹ V/m² where it is small.", "Where the asymmetry is near 1, Vzz's sign and axis say little.", "The remaining notes are on the crystal's structure and ground state.", "The crystal's relaxation began in space group Immm with 12 atoms in the primitive cell, and didn't keep that symmetry.", "The magnetic order is undecided, since the lowest states are too close to rank with confidence.", "Against the structure on which the magnetic orders were first compared, the lowest one's relaxation strains the crystal by up to 2.7% and shifts atoms by up to 0.32 Å."]}, "run_times": {"this_property": ["r²SCAN single point with electric field gradients (12 atoms, 1,152 k-points, spin-polarised): 3.8 min on 16 vCPUs (Intel Xeon).", "r²SCAN single point with electric field gradients on a coarser k-mesh as a check (12 atoms, 540 k-points, spin-polarised): 1.8 min on 16 vCPUs (Intel Xeon).", "r²SCAN single point (12 atoms, 640 k-points, spin-polarised): 2.2 min on 16 vCPUs (AMD EPYC).", "Together these used 2.1 vCPU-hours."]}}